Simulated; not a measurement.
{"formula": "Hf4SnC2Bi", "space_group": "P-6m2", "property": "relaxed structure and formation energy", "method": {"name": "r²SCAN", "program": "dft", "known_error": "On alloys and other crystals with few anions or none in our tests, it missed measured formation enthalpies by 0.05 eV per atom and volumes by 1.5% on average. Its competing phases and elements may have used any of our builds. Put on one zero, their energies agreed within 0.13 meV per atom in nine of ten, but about one magnetic run in fifty ended in another state."}, "notes": ["A learned potential took the relaxation's first steps, and DFT finished it. No distortion of lower symmetry was looked for, except any that an order of spins or orbitals brings, so the crystal may be unstable against one.", "The values with spin–orbit coupling rest on a further run, with no atom moved. All the others leave it out.", "The hull is built from a list of measured and predicted phases of these elements, in the same method. Most of those were relaxed by a learned potential and then loosely by DFT, which in a few left the potential's cell as it was.", "In our tests the cohesive energies of 22 transition metals missed by 0.4 eV per atom on average, and a compound carries its elements' errors in proportion.", "Without spin–orbit coupling, which lowers free atoms of Tl, Pb, Bi and Po, the cohesive energy is too high.", "The states at the Fermi level are averaged over about 0.1 eV.", "A label such as Hf1 counts that element's sites, in the structure's order.", "Our list of phases has no other structure of this formula, so none was compared.", "r²SCAN puts grey tin, the reference for Sn, about 0.1 eV per atom too far below white tin, the metal (against the real difference in Mehl et al., arXiv:2010.07168). So a metal's formation energy can be about 0.1 eV too high for each Sn atom, as our fit to measured intermetallics also finds, with a wide scatter. That changes its energy above the hull only where elemental Sn is a competing phase."], "values": {"formation_energy_eV_per_atom": -0.736, "energy_above_hull_meV_per_atom": 38, "cohesive_energy_eV_per_atom": 6.51, "band_gap_eV": 0.0, "states_at_fermi_level_per_eV_per_atom": 0.38, "unenhanced_sommerfeld_coefficient_mJ_per_K2_per_mol_of_atoms": 0.91, "density_g_per_cm3": 12.46, "volume_Å3_per_atom": 17.75, "magnetic_order": "none", "formation_energy_with_spin_orbit_eV_per_atom": -0.729, "band_gap_with_spin_orbit_eV": 0.0, "states_at_fermi_level_with_spin_orbit_per_eV_per_atom": 0.41, "dimensions_of_bonding": 3, "is_polar": false, "nearest_neighbours_Å": {"Hf–C": 2.28, "Hf–Sn": 3.07, "Hf–Bi": 3.09}, "neighbours": {"Hf1": "3 C at 2.28 Å, 9 Hf (3 at 3.09 and 6 at 3.39 Å) and 3 Bi at 3.09 Å", "Hf2": "3 C at 2.30 Å, 3 Sn at 3.07 Å and 9 Hf (3 at 3.09 and 6 at 3.39 Å)", "Sn": "6 Hf at 3.07 Å and 6 Sn at 3.39 Å [anticuboctahedron]", "C": "6 Hf (3 at 2.28 and 3 at 2.30 Å) [CHf₆ octahedron, angles 85 to 96°]", "Bi": "6 Hf at 3.09 Å and 6 Bi at 3.39 Å [anticuboctahedron]"}, "lowest_mixture_of_other_formulas": [{"formula": "Hf3SnC2", "space_group": "P6_3/mmc", "share_of_atoms": 0.375, "formation_energy_eV_per_atom": -0.948, "structure_is_by_analogy": true}, {"formula": "Hf2CBi2", "space_group": "R-3m", "share_of_atoms": 0.312, "formation_energy_eV_per_atom": -0.621, "structure_is_from": "Alexandria"}, {"formula": "Hf3SnC", "space_group": "Cmcm", "share_of_atoms": 0.312, "formation_energy_eV_per_atom": -0.719, "structure_is_from": "OQMD"}], "energy_above_that_mixture_meV_per_atom": 38}, "structure": {"cell": {"a": 3.385, "c": 14.308}, "sites": [["Hf", "2g", 0, 0, 0.3326], ["Hf", "2h", "1/3", "2/3", 0.1657], ["Sn", "1a", 0, 0, 0], ["C", "2i", "2/3", "1/3", 0.2499], ["Bi", "1d", "1/3", "2/3", 0.5]], "relaxed_in": "r²SCAN", "before_relaxation": {"source": "a calculated one from the Open Quantum Materials Database", "space_group": "P-6m2", "cell": {"a": 3.386, "c": 14.456}, "sites": [["Hf", "2g", 0, 0, 0.3314], ["Hf", "2h", "1/3", "2/3", 0.166], ["Sn", "1a", 0, 0, 0], ["C", "2i", "2/3", "1/3", 0.2494], ["Bi", "1d", "1/3", "2/3", 0.5]]}}, "notes_on_the_results": {"notes": ["Through its 3 C, each Hf shares edges with 3 Hf, and corners with 9 Hf (Hf–C–Hf 95 to 180°). That count leaves out Sn and Bi.", "The formation energy is relative to hcp Hf, grey Sn, graphite and rhombohedral Bi.", "No lower state came from starting with parallel spins."]}, "run_times": {"relaxation_and_ground_state": ["The learned potential PET-MAD, first guess at the structure, which DFT may not use (8 atoms): 11 s on 4 vCPUs (AMD EPYC).", "r²SCAN single point, 5 runs (8 atoms): from 12 s (363 k-points, light settings) to 26 s (900 k-points) on 4 vCPUs (AMD EPYC), summing to 90 s.", "r²SCAN relaxation (8 atoms, 363 k-points, 5 steps): 22 s on 4 vCPUs (AMD EPYC).", "r²SCAN relaxation (8 atoms, 900 k-points, 5 steps): 17 s on 16 vCPUs (AMD EPYC).", "r²SCAN single point with band energies (8 atoms, 432 k-points, bands at 144 k-points): 38 s on 4 vCPUs (AMD EPYC).", "r²SCAN single point with density of states (8 atoms, 162 k-points, 1,296-point k-mesh for the density of states): 25 s on 4 vCPUs (AMD EPYC).", "r²SCAN+SOC single point with density of states (8 atoms, 162 k-points, 1,296-point k-mesh for the density of states): 33 s on 16 vCPUs (AMD EPYC).", "Together these used 26 vCPU-minutes."]}}